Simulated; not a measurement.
{"formula": "Ba3Sr3Sb2N2", "space_group": "P6_3/mmc", "property": "Seebeck coefficient against doping and temperature", "of": {"carriers": "electrons"}, "method": {"name": "Boltzmann equation at a constant relaxation time, on r²SCAN's bands with spin–orbit coupling and without rVV10", "program": "The DFT code and BoltzTraP2 26.3.1", "known_error": "In our tests on 18 doped crystals with gaps under 1 eV in r²SCAN, it missed 76 measured coefficients by 24 μV/K in the median, and nine in ten by under 100. Our checks add no k-points between the lines that a note describes, so a value can occasionally be off by several times what they show, above all where many bands cross near an edge, as in a supercell."}, "notes": ["Each mass is that of one parabolic band with as many electrons and the same conductivity or Seebeck coefficient. Those are of the electrons alone, and count the undoped crystal's own among them.", "The values without an axis are for grains of all orientations side by side.", "While one sign of carrier conducts, the coefficient depends on how the relaxation time changes with energy, and not on its length. The second set of values has scattering in proportion to the density of states, which in doped crystals missed measurements by more, nearly always falling short, and sometimes had the wrong sign.", "Doping only moves the Fermi level in the static crystal's bands, which is crude at 10²¹ per cm³. Phonon drag and polarons are left out, and whether the crystal can be so doped or so heated isn't calculated.", "The remaining notes are on the crystal's structure and ground state.", "Without spin–orbit coupling, a narrow gap in r²SCAN+rVV10 of a compound of Sb, Te, Hg or Tl can be too wide as well as too narrow."], "caution": "Some of these results are doubtful; see the notes after them.", "structure": {"cell": {"a": 7.428, "c": 12.553}, "sites": [["Ba", "6h", 0.8277, 0.6554, 0.25], ["Sr", "6g", 0.5, 0, 0], ["Sb", "2a", 0, 0, 0], ["Sb", "2c", "1/3", "2/3", 0.25], ["N", "4f", "1/3", "2/3", 0.6147]], "relaxed_in": "r²SCAN+rVV10", "starting_structure": "a calculated one from the Materials Project"}, "values": {"net_doping_per_cm3": [1e+18, 1e+19, 1e+20, 1e+21], "seebeck_coefficient_microvolt_per_K": {"300 K": [-464, -271, -117, -40], "600 K": [-582, -386, -207, -77], "900 K": [-598, -454, -265, -109]}, "seebeck_coefficient_with_scattering_by_density_of_states_microvolt_per_K": {"300 K": [-400, -209, -59, -12], "600 K": [-499, -303, -126, -33], "900 K": [-423, -365, -181, -54]}, "seebeck_coefficient_by_axis_microvolt_per_K": {"a": {"300 K": [-473, -281, -128, -47], "600 K": [-599, -402, -222, -88], "900 K": [-626, -472, -282, -120]}, "c": {"300 K": [-450, -257, -99, -15], "600 K": [-553, -357, -176, -36], "900 K": [-535, -414, -225, -65]}}, "conductivity_over_relaxation_time_1e18_per_ohm_m_s": {"300 K": [0.053, 0.52, 4.7, 38], "600 K": [0.046, 0.46, 4.4, 36], "900 K": [0.045, 0.42, 4.0, 34]}, "conductivity_over_relaxation_time_by_axis_1e18_per_ohm_m_s": {"a": {"300 K": [0.046, 0.46, 4.4, 43], "600 K": [0.045, 0.44, 4.4, 42], "900 K": [0.046, 0.43, 4.3, 40]}, "c": {"300 K": [0.068, 0.66, 5.3, 27], "600 K": [0.05, 0.5, 4.4, 23], "900 K": [0.042, 0.38, 3.5, 20]}}, "undoped_seebeck_coefficient_microvolt_per_K": {"600 K": 87, "900 K": -18}, "undoped_seebeck_coefficient_with_scattering_by_density_of_states_microvolt_per_K": {"600 K": 542, "900 K": 309}, "undoped_seebeck_coefficient_by_axis_microvolt_per_K": {"a": {"600 K": -25, "900 K": -120}, "c": {"600 K": 233, "900 K": 142}}, "undoped_conductivity_over_relaxation_time_1e18_per_ohm_m_s": {"600 K": 0.00041, "900 K": 0.016}, "undoped_conductivity_over_relaxation_time_by_axis_1e18_per_ohm_m_s": {"a": {"600 K": 0.00034, "900 K": 0.015}, "c": {"600 K": 0.00053, "900 K": 0.019}}, "undoped_carriers_of_each_sign_per_cm3": {"600 K": 3800000000000000.0, "900 K": 1.9e+17}, "fermi_level_above_the_conduction_band_bottom_eV": {"300 K": [-0.07, -0.01, 0.09, 0.3], "600 K": [-0.21, -0.09, 0.05, 0.29], "900 K": [-0.37, -0.2, -0.01, 0.27]}, "conductivity_mass_in_electron_masses": {"300 K": [0.53, 0.54, 0.6, 0.75], "600 K": [0.61, 0.61, 0.64, 0.79], "900 K": [0.68, 0.68, 0.7, 0.83]}, "seebeck_mass_in_electron_masses": {"300 K": [0.79, 0.81, 0.94, 1.3], "600 K": [1.0, 1.0, 1.1, 1.3], "900 K": [1.1, 1.1, 1.2, 1.3]}, "highest_power_factor_over_relaxation_time_1e10_W_per_m_K2_s": {"300 K": 8.2, "600 K": 25, "900 K": 42}, "doping_at_that_power_factor_per_cm3": {"300 K": 4e+20, "600 K": 4e+20, "900 K": 6e+20}, "seebeck_coefficient_at_that_power_factor_microvolt_per_K": {"300 K": -67, "600 K": -118, "900 K": -141}, "with_a_coefficient_of_at_least_100_microvolt_per_K": {"highest_power_factor_over_relaxation_time_1e10_W_per_m_K2_s": {"300 K": 6.8}, "doping_at_that_power_factor_per_cm3": {"300 K": 1e+20}, "seebeck_coefficient_at_that_power_factor_microvolt_per_K": {"300 K": -101}}, "gap_of_these_bands_eV": 0.94}, "ground_state": {"method": "r²SCAN+rVV10", "program": "dft", "energy_above_hull_meV_per_atom": 12, "magnetic_order": "none"}, "notes_on_the_results": {"notes": ["The undoped crystal's own electrons and holes change the coefficient by 10 μV/K or more up to 10¹⁸ per cm³ at 900 K, and the second set's often at heavier doping and lower temperature too. Those values hang on the gap, and on giving electrons and holes the same relaxation time. r²SCAN usually makes a gap too narrow. HSE06 gives these bands a gap of 1.25 eV.", "The bands have a gap of 0.94 eV, against a gap of 0.99 eV without spin–orbit coupling.", "The sums count the calculated bands' states within 1.2 eV of the band edges, with BoltzTraP2's limit on the Fermi function's argument (fd._FD_XMAX) set to 60. For the second set, our script finds the mean squared velocity at each energy in bins of 0.005 meV, on up to eight randomly shifted k-meshes.", "BoltzTraP2 interpolated the bands from 91 k-points that symmetry leaves distinct, and misses further points near the edges by about 2 meV. The crystal's lattice planes lie up to 12.6 Å apart, so each k-point near a band edge was put on a line of 12 across the zone, at right angles to those planes. As a check, the sums were repeated with lines of half as many, and with a Fourier series that is smoother from one line to the next, each time with other random shifts. That changes the given tables of Seebeck coefficients and conductivities by 5% or less, with a coefficient's size taken as at least 86 μV/K and at most 500.", "The undoped values hang on the gap, and the coefficient above all on the assumption that electrons and holes have the same relaxation time. At 900 K the two sets disagree even in its sign, so the bands alone don't settle it. At 600 K they hold only for a perfect crystal, since a real one's defects can outnumber so few carriers. At 300 K so few carriers cross the gap that they aren't given.", "The highest power factor is sought among the dopings of 10¹⁷ to 10²¹ per cm³ that give the coefficient the carriers' own sign, and leave the Fermi level within 0.5 eV of the gap. At 300 K its coefficient is under 100 μV/K in size, so the carriers' own conduction of heat would leave a poor thermoelectric."]}, "run_times": {"this_property": ["r²SCAN single point, 2 runs (20 atoms): 14 s (18 k-points) and 14 s (75 k-points) on 4 vCPUs (Intel Xeon 6975P-C).", "r²SCAN single point with band energies, 2 runs (20 atoms, 75 k-points): 14 s (bands at 3 k-points) and 87 s (bands at 48 k-points) on 4 vCPUs (Intel Xeon).", "r²SCAN+SOC single point with band energies, 3 runs (20 atoms, 48 k-points): from 31 s (bands at 10 k-points) to 88 s (bands at 37 k-points) on 16 vCPUs (Intel Xeon), summing to 2.5 min.", "r²SCAN+SOC single point with band energies (20 atoms, 48 k-points, bands at 61 k-points): 75 s on 16 vCPUs (Intel Xeon).", "BoltzTraP2, band interpolation and Boltzmann transport, 3 runs (20 atoms, 22 bands): from 7 s (91 irreducible k-points) to 12 s (70 irreducible k-points) on 4 vCPUs (AMD EPYC), summing to 28 s.", "Together these used 71 vCPU-minutes."]}}